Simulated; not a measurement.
{"property": "capture of carriers at a defect's level", "host": "germanium", "formula": "Ge", "space_group": "Fd-3m", "defect": "Mg on a site of Ge", "symbol": "Mg_Ge", "level": "(-1/-2)", "method": "Every value is calculated by DFT, and not measured, in a plane-wave PAW program. The cell has 216 sites, on the measured lattice (at 298 K, doi:10.1107/S0021889875010965). Each charge's start came from a search of many sites, shapes and spins in r²SCAN and HSE06. HSE06 relaxed those starts. To find two states that a downhill path joins, one charge's structure is then given the other charge and relaxed. There is no spin–orbit coupling, dispersion term, vibrational entropy or narrowing of the gap by vibrations.", "no_result_in_HSE06": "Mg_Ge(-1) has a carrier that is spread over the cell. When the lowest Mg_Ge(-2) was given a hole, a carrier stayed spread over the cell as it relaxed. No two localised states with their level in the gap were obtained. So it has no curves, which doesn't show that the real defect lacks this level.", "run_times": ["HSE06 relaxation and search for lower electronic states in the DFT code, 3 runs (216 atoms): 33 to 57 s each on one H100."]}